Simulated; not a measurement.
{"property": "core-level binding energies and their shifts (XPS)", "surface": "bare NiSi(010), in the setting Pnma, whose b is the shortest axis", "species": "BuSH (butanethiol), after a reaction on the surface. It is split into C4H9S (bonded to the surface's Si) and H (bonded to the surface's Si). Within the adsorbate 1 S–H bond opened.", "structure_from": "r²SCAN+rVV10 in our DFT code relaxed it, after a search with a learned potential. That search was for the whole adsorbate and met this product on the way, so other products may lie lower, and the barrier to it wasn't calculated. In that functional it lies at -2.46 eV from the clean slab and the free adsorbate.", "series": ["Core levels of the products of the adsorption of H2S and the thiols, RSH, on bare NiSi(010), in the setting Pnma, whose b is the shortest axis, changing the group R", "Core levels of the products of the adsorption of BuSH on bare silicides and aluminides, changing the compound"], "slab": "The slab was cut from the bulk crystal, with 5 atomic layers. The lowest 2 are held at the bulk's places. Here its cell has 40 Ni, 40 Si, 4 C, S and 10 H in all, on 1.13 nm², which makes 0.89 of the added species per nm². This five-layer slab takes a (1×2) distortion of up to 0.5 Å, which is calculated and not a measured one, and an adsorbate can change it. The clean face is metastable, as a rearranged form of a slab of 80 atoms lies about 0.1 eV lower in r²SCAN+rVV10.", "definition": "A binding energy is the energy that takes one electron out of that atom's core shell, with the other electrons relaxed and the nuclei held, as in the main line of an X-ray photoelectron spectrum (XPS). It counts from the Fermi level. For a shift from a gas, the clean face's work function is added. A shift is this line less the other, so that a positive one is a higher binding energy. Its initial-state part is the change in the depth of the shell's Kohn–Sham level without a hole, and its final-state part is the rest, which is negative where the hole is better screened. Satellites, multiplets and vibrations are left out.", "method": "Plane-wave PAW DFT in VASP 6.6.1, in r²SCAN, RPBE and PBEsol, all on that one structure, with a cutoff of 450 eV, real-space projectors, Gaussian smearing of 0.15 eV, a shifted 3×3 mesh, and the Coulomb kernel cut off across the vacuum. The PAW files are Ni, Si_GW, C, S_GW and H. Each energy is the difference of two self-consistent total energies, with and without the hole (ΔSCF). The hole is spherical and has no spin, and the rest of the core is frozen. The runs have no spin. The electron goes to the Fermi level. Our own classical correction, for a charge and its mirror image with the calculated dipole, takes out the repulsion of the hole's periodic images. Charges are Bader's, from critic2, and count the hole's own. They're only a rough guide to a shift, since a hole makes its atom's basin swell, and the border between two atoms of one element moves easily. So a species' gain of Bader electrons overstates what the hole draws from the slab, most of all where its atom is bonded to the surface. A bond here is a distance within about 0.4 Å of the sum of two covalent radii.", "scale": "The calculation gives only differences, so each functional is made to match one measured line of each element, which no shift depends on: S 2p3/2 at 170.2 eV in H2S gas (as given by Jolly, 1980); C 1s at 290.84 eV in CH4 gas (as given by Wang and Chong, 2025); Si 2p3/2 at 107.1 eV in SiH4 gas (our estimate from the 107.3 eV that Ozaki et al., 2016 give for Si 2p, which we take for the doublet's centre); Ni 2p3/2 at 852.8 eV from the Fermi level in NiAl (as given by Hsu et al., 1988).", "known_errors": "Our lab check was on faces of metals, clean and with atoms or small molecules. r²SCAN missed 19 measured shifts of the substrate's own top atoms by 0.07 eV on average, or 20% of their mean size (RPBE by 0.06 eV and PBEsol by 0.06 eV), and by 0.1 at most, and had the right sign in 15 of the 15 of 0.2 eV or more. It missed 34 binding energies by 0.20 eV on average, or 0.05% (RPBE by 0.26 eV and PBEsol by 0.27 eV), and by 0.7 at most. In a change of those from one species or surface to another it missed by 0.29 eV, or 23% of the changes' mean size. That met our own marks. It had no case like this one, with such a species on this sort of substrate, so these values' errors may be larger. The scale of Ni is set in a metallic crystal, and carries over to other materials less well. On such scales r²SCAN's binding energies of gases were off from measurements by -0.1 to +0.1 eV for Sn, -1.2 to -0.3 eV for Ti, -1.1 to -0.3 eV for Cr, +0.3 to +0.4 eV for Fe and +0.2 to +0.9 eV for Co (at most 0.3%), and no other element was tested. A distance between such a line and another element's has that error too, and shifts between like compounds should be surer. On the molecules by which we chose the PAW files, r²SCAN's shifts differed on average from those of all-electron PySCF, whose whole core relaxes, by 0.29 eV for S (6%; 6 molecules; 0.05 eV in the final-state part alone), 0.05 eV for C (1%; 10 molecules; 0.03 eV in the final-state part alone), 0.18 eV for Si (7%; 6 molecules; 0.11 eV in the final-state part alone) and 0.08 eV for Ni (8%; 3 molecules; 0.23 eV in the final-state part alone). In tests on Al, Cu or Ru, a line moved by 0.02 eV on average and 0.07 at most with the holes twice as far apart, at the same coverage (6 holes, in PBEsol); by 0.01 eV on average and 0.02 at most with a finer k-mesh (6 holes, in PBEsol); by 0.04 eV on average and 0.14 at most with a cutoff of 600 eV and exact projectors (6 holes, in r²SCAN). At the top of a tall species the holes' distance moved one by 0.11 eV. No thicker slab of a metal was tested. No shift of a surface species from a free molecule was checked against measurements, and such a one also has the error of the face's vacuum level. The lines are for this coverage, and include the field of the species in the other cells. In three PBEsol tests outside metals, a quarter of the coverage moved a line by 0.14 to 0.37 eV, or 14 to 27% of the species' change to the vacuum level. A line also depends on its structure: bonds 0.02 Å shorter moved one molecule's Hf 4f by 0.22 eV.", "substrate": {"about": "Its own lines are of a hole in a supercell of 96 atoms of the bulk crystal, at the slab's calculated lattice. The scales' crystals have lattices of their own, so even a pure metal's line can differ a little from the one that sets its scale.", "binding_energy_eV": {"Ni 2p3/2": {"r²SCAN": 853.74, "RPBE": 853.68, "PBEsol": 853.66}, "Si 2p3/2": {"r²SCAN": 99.57, "RPBE": 99.68, "PBEsol": 99.77}}, "clean_face's_work_function_eV": {"r²SCAN": 4.72, "RPBE": 4.54, "PBEsol": 4.73}, "work_function_with_the_species_in_r²SCAN_eV": 4.18}, "lines": [{"line": "S 2p3/2", "atom": "S1", "which_is": "S in C4H9S, bonded to C, and to 2 Si of the surface", "atoms_like_it_with_itself": 1, "bond_lengths_ang": {"C": [1.84], "surface Si": [2.3, 2.34]}, "height_over_the_clean_face's_outermost_heavy_atom_ang": 1.7, "binding_energy_eV": {"r²SCAN": 162.76, "RPBE": 162.74, "PBEsol": 162.79}, "shifts": [{"from": "free BuSH's S bonded to H and C", "eV": {"r²SCAN": -1.56, "RPBE": -1.74, "PBEsol": -1.56}, "initial-state_part_in_r²SCAN_eV": 1.86, "final-state_part_in_r²SCAN_eV": -3.42}], "in_r²SCAN": {"bader_charge_without_and_with_the_hole_e": [-0.73, -0.51], "species'_gain_of_bader_electrons_with_the_hole": 0.56, "correction_for_the_hole's_images_already_included_eV": -0.01}}, {"line": "C 1s", "atom": "C2", "which_is": "C in C4H9S, bonded to 2 H, C and S", "atoms_like_it_with_itself": 1, "bond_lengths_ang": {"H": [1.09, 1.1], "C": [1.52], "S": [1.84]}, "height_over_the_clean_face's_outermost_heavy_atom_ang": 2.7, "binding_energy_eV": {"r²SCAN": 284.89, "RPBE": 284.84, "PBEsol": 284.86}, "shifts": [{"from": "free BuSH's C bonded to 2 H, C and S", "eV": {"r²SCAN": -1.67, "RPBE": -1.83, "PBEsol": -1.74}, "initial-state_part_in_r²SCAN_eV": 1.02, "final-state_part_in_r²SCAN_eV": -2.69}], "in_r²SCAN": {"bader_charge_without_and_with_the_hole_e": [-0.12, -1.07], "species'_gain_of_bader_electrons_with_the_hole": 0.57, "correction_for_the_hole's_images_already_included_eV": -0.04}}, {"line": "C 1s", "atom": "C3", "which_is": "C in C4H9S, bonded to 2 H and 2 C", "atoms_like_it_with_itself": 2, "bond_lengths_ang": {"H": [1.1, 1.1], "C": [1.52, 1.53]}, "height_over_the_clean_face's_outermost_heavy_atom_ang": 4.0, "doubt": "With a hole in every cell the work function is under 2 eV, so the species probably draws too many electrons. In one such test, putting the holes twice as far apart cut those by 30%, and the line by 0.11 eV.", "binding_energy_eV": {"r²SCAN": 284.99, "RPBE": 285.04, "PBEsol": 284.99}, "shifts": [{"from": "free BuSH's C bonded to 2 H and 2 C (the mean of 2 such atoms, at 290.67 eV in r²SCAN)", "eV": {"r²SCAN": -0.97, "RPBE": -1.04, "PBEsol": -1.01}, "initial-state_part_in_r²SCAN_eV": 0.51, "final-state_part_in_r²SCAN_eV": -1.48}], "in_r²SCAN": {"bader_charge_without_and_with_the_hole_e": [0.07, -1.06], "species'_gain_of_bader_electrons_with_the_hole": 0.33, "range_of_the_like_atoms'_initial-state_shifts_from_this_one_eV": [0.0, 0.26], "correction_for_the_hole's_images_already_included_eV": -0.27}}, {"line": "C 1s", "atom": "C4", "which_is": "C in C4H9S, bonded to 3 H and C", "atoms_like_it_with_itself": 1, "bond_lengths_ang": {"H": [1.09, 1.09, 1.09], "C": [1.52]}, "height_over_the_clean_face's_outermost_heavy_atom_ang": 4.5, "doubt": "With a hole in every cell the work function is under 2 eV, so the species probably draws too many electrons. In one such test, putting the holes twice as far apart cut those by 30%, and the line by 0.11 eV.", "binding_energy_eV": {"r²SCAN": 285.07, "RPBE": 285.21, "PBEsol": 285.09}, "shifts": [{"from": "free BuSH's C bonded to 3 H and C", "eV": {"r²SCAN": -0.86, "RPBE": -0.85, "PBEsol": -0.85}, "initial-state_part_in_r²SCAN_eV": 0.41, "final-state_part_in_r²SCAN_eV": -1.27}], "in_r²SCAN": {"bader_charge_without_and_with_the_hole_e": [0.08, -1.09], "species'_gain_of_bader_electrons_with_the_hole": 0.31, "correction_for_the_hole's_images_already_included_eV": -0.37}}, {"line": "Si 2p3/2", "atom": "Si5", "which_is": "surface Si bonded to 4 Ni, and to S of the species", "atoms_like_it_with_itself": 1, "bond_lengths_ang": {"Ni": [2.27, 2.31, 2.32, 2.34], "species S": [2.34]}, "height_over_the_clean_face's_outermost_heavy_atom_ang": 0.0, "binding_energy_eV": {"r²SCAN": 99.46, "RPBE": 99.54, "PBEsol": 99.66}, "shifts": [{"from": "the substrate's own line", "eV": {"r²SCAN": -0.11, "RPBE": -0.14, "PBEsol": -0.11}, "initial-state_part_in_r²SCAN_eV": 0.02, "final-state_part_in_r²SCAN_eV": -0.13}], "in_r²SCAN": {"bader_charge_without_and_with_the_hole_e": [0.71, -0.1], "correction_for_the_hole's_images_already_included_eV": 0.0}}, {"line": "Si 2p3/2", "atom": "Si6", "which_is": "surface Si bonded to H, 4 Ni and Si", "atoms_like_it_with_itself": 1, "bond_lengths_ang": {"H": [1.5], "Ni": [2.28, 2.33, 2.38, 2.38], "Si": [2.57]}, "height_over_the_clean_face's_outermost_heavy_atom_ang": 0.2, "binding_energy_eV": {"r²SCAN": 99.14, "RPBE": 99.24, "PBEsol": 99.34}, "shifts": [{"from": "the substrate's own line", "eV": {"r²SCAN": -0.42, "RPBE": -0.43, "PBEsol": -0.43}, "initial-state_part_in_r²SCAN_eV": -0.53, "final-state_part_in_r²SCAN_eV": 0.11}], "in_r²SCAN": {"bader_charge_without_and_with_the_hole_e": [0.96, 0.03], "correction_for_the_hole's_images_already_included_eV": 0.0}}, {"line": "Si 2p3/2", "atom": "Si7", "which_is": "surface Si bonded to 4 Ni and Si, and to S of the species", "atoms_like_it_with_itself": 1, "bond_lengths_ang": {"Ni": [2.25, 2.31, 2.37, 2.37], "Si": [2.47], "species S": [2.3]}, "height_over_the_clean_face's_outermost_heavy_atom_ang": 0.0, "binding_energy_eV": {"r²SCAN": 99.57, "RPBE": 99.65, "PBEsol": 99.76}, "shifts": [{"from": "the substrate's own line", "eV": {"r²SCAN": 0.0, "RPBE": -0.03, "PBEsol": -0.01}, "initial-state_part_in_r²SCAN_eV": -0.03, "final-state_part_in_r²SCAN_eV": 0.03}], "in_r²SCAN": {"bader_charge_without_and_with_the_hole_e": [0.72, -0.16], "correction_for_the_hole's_images_already_included_eV": 0.0}}], "agreement_of_the_functionals": {"shifts_whose_sign_they_agree_on": 6, "shifts_whose_sign_they_disagree_on": 0, "other_shifts_within_0.1_eV_of_zero_in_one_or_more": 1, "their_mean_span": "0.07 eV, or 9% of the shifts' mean size"}, "clean_face's_top_atoms'_binding_energies_in_r²SCAN_eV": ["Si bonded to 4 Ni and Si, 0.0 Å deep: 98.99", "Si bonded to 5 Ni, 0.0 Å deep: 99.49", "Si bonded to 6 Ni and Si, 1.7 Å deep: 99.35"], "structure": {"about": "In Å, with z along the outward normal. The atoms with lines are numbered, and the rest of the species and the slab's nearest atoms follow.", "cell_ang": [[10.179, 0.0, 0.0], [0.0, 11.095, 0.0], [0.0, 0.0, 22.0]], "atoms": ["S1 0.00 0.00 0.00", "C2 0.91 -1.25 0.99", "C3 0.80 -3.39 2.30", "C4 -0.09 -4.51 2.79", "Si5 1.30 1.06 -1.64", "Si6 -3.67 1.09 -1.52", "Si7 -1.05 -1.19 -1.66", "C 0.00 -2.29 1.61", "H -0.83 -4.14 3.51", "H -0.63 -4.97 1.96", "H 0.49 -5.29 3.29", "H 1.54 -3.78 1.59", "H 1.37 -2.96 3.13", "H -0.61 -2.74 0.82", "H -0.70 -1.82 2.31", "H 1.63 -1.72 0.30", "H 1.47 -0.68 1.74", "H -3.40 0.49 -0.17", "Ni -2.79 -2.62 -1.74", "Ni -0.35 2.61 -1.75", "Ni -5.40 2.55 -1.73", "Ni 2.24 3.17 -1.80", "Ni 2.28 -2.60 -1.73", "Ni -0.26 -3.35 -1.81", "Ni 2.37 -0.35 -3.14", "Ni -2.85 3.25 -1.84", "Ni -0.18 0.29 -3.29", "Ni -2.70 -0.36 -3.14", "Ni -5.23 0.27 -3.11", "Si 0.73 -1.90 -3.21", "Si -1.86 1.79 -3.20", "Si 3.28 1.80 -3.22", "Si 4.00 -1.20 -1.64", "Si 0.68 3.71 -3.33", "Si -1.86 -3.80 -3.35", "Si -4.43 3.69 -3.34", "Si 1.45 0.84 -4.92", "Si -1.13 -0.94 -4.95", "Si -3.66 0.82 -4.90", "Si 1.53 -4.76 -1.67", "Si -4.35 -1.92 -3.21"]}, "run_times": ["the ground state of a slab in VASP, in PBEsol and then RPBE and then r²SCAN (95 atoms): 1,782 s on 16 vCPUs (AMD EPYC).", "a core hole of a slab in VASP, in PBEsol and then RPBE and then r²SCAN, 7 runs (95 atoms): 1,454 to 2,162 s each on 16 vCPUs (AMD EPYC, Intel Xeon)."]}